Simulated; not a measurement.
{"formula": "Sr3Al3TaSi2O14", "space_group": "P321", "property": "pair of antisites", "of": {"defect": "Al and Si on each other's sites", "charge": 0}, "method": {"name": "r²SCAN supercell, relaxed in a fixed cell", "program": "dft", "known_error": "It wasn't checked against measurement; in our tests larger cells changed it by up to 0.52 eV, and may change it by more where the two atoms aren't neighbours or leave their sites."}, "notes": ["Two nearby atoms of unlike elements, from among Al, Si, Sr and Ta, were exchanged in a supercell of 138 atoms that repeats every 10.0 Å, and all atoms were relaxed in the fixed cell.", "Only the neutral defect was calculated, though in a crystal with a gap a charged one may cost less.", "The values leave out spin–orbit coupling.", "The remaining notes are on the crystal's structure and ground state.", "In a wide-gap oxide of Ti, V, Nb, Ta, Mo or W, the gap in r²SCAN is typically 0 to 15% below the measured edge of absorption, by our tests."], "values": {"energy_to_exchange_two_nearby_atoms_eV": 0.95}, "structure": {"cell": {"a": 8.234, "c": 5.006}, "sites": [["Sr", "3e", 0.4263, 0, 0], ["Al", "3f", 0.742, 0, 0.5], ["Ta", "1a", 0, 0, 0], ["Si", "2d", "1/3", "2/3", 0.4711], ["O", "2d", "1/3", "2/3", 0.79], ["O", "6g", 0.1032, 0.2231, 0.7638], ["O", "6g", 0.1651, 0.694, 0.3415]], "relaxed_in": "r²SCAN", "starting_structure": "a calculated one from the Materials Cloud three-dimensional crystals database, as copied in the data set Massive Atomic Diversity"}, "ground_state": {"method": "r²SCAN", "program": "dft", "energy_above_hull_meV_per_atom": 0, "magnetic_order": "none"}, "notes_on_the_results": {"notes": ["The cheapest pair is Al–Si (3.10 Å), whose exchange takes 0.95 eV.", "The mean distance to the atoms that were nearest to each site goes from 1.77 to 1.64 Å with Si on Al's site (4 O) and from 1.63 to 1.75 Å with Al on Si's site (4 O).", "The crystal's gap in r²SCAN is 5.29 eV, and the swap leaves 2.0 electrons in it, about 0.3 eV above the valence band. Its empty levels lie down to about 0.2 eV under the conduction band, and further filled levels lie up to about 0.3 eV above the valence band.", "A learned potential (PET-OMat) gave DFT its first guesses, and found no other low minimum by pushing the atoms around this pair, leaving aside any in which it goes back. Also relaxed: Al–Ta (3.28 Å), 0.56 eV higher. Further pairs were relaxed only with that potential, which puts Si–Ta (5.44 Å), Si–Ta (5.31 Å), Al–Sr (3.96 Å) and 4 more higher, though it can misrank them."]}, "run_times": {"this_property": ["The learned potential PET-OMat, relaxations of a supercell with an antisite pair (138 atoms, 9 defect positions): 3.9 min on 16 vCPUs (AMD EPYC).", "r²SCAN relaxation in a fixed cell, 3 runs (138 atoms, 2×2×2 k-mesh): from 74 s (5 steps) to 1.9 min (7 steps) on 16 vCPUs (AMD EPYC), summing to 4.5 min.", "r²SCAN single point, 5 runs (138 atoms): from 83 s (12 k-points) to 1.9 min (2×2×2 k-mesh, spin-polarised) on 16 vCPUs (AMD EPYC), summing to 8.1 min.", "r²SCAN single point, 2 runs (23 atoms): 13 s (48 k-points) and 18 s (72 k-points) on 4 vCPUs (AMD EPYC).", "Together these used 4.4 vCPU-hours.", "Its runs, timed or not, include those on the perfect crystal."]}}